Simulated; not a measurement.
{"formula": "Bi2Ga2Al2O9", "space_group": "Pbam", "property": "refractive index and optical absorption", "method": {"name": "r²SCAN by independent particles, moved to HSE06's gap, without excitons, local fields, phonons or spin–orbit coupling", "program": "dft", "known_error": "In our tests on 54 crystals with direct gaps over 1.2 eV, it missed the refractive index measured below the gap by 3% on average, while Abbe numbers were about a quarter too high, and absorption near the edge was often only half the measured."}, "notes": ["If p, d or f levels of Bi form a band edge, spin–orbit coupling mixes them, which can brighten a weak or forbidden transition, though not one that parity forbids, and can shrink the spread between polarisations.", "Coordinates of k are in the reciprocal axes of the conventional cell.", "The remaining notes are on the crystal's structure and ground state.", "With spin–orbit coupling a gap in r²SCAN is usually too narrow, so it needn't be nearer the real one than the gap without."], "caution": "Some of these results are doubtful; see the notes after them.", "structure": {"cell": {"a": 7.865, "b": 8.199, "c": 5.763}, "sites": [["Bi", "4g", 0.1694, 0.3346, 0], ["Ga", "4h", 0.1527, 0.6647, 0.5], ["Al", "4e", 0, 0, 0.2578], ["O", "2d", 0, 0.5, 0.5], ["O", "4g", 0.1407, 0.0716, 0], ["O", "4h", 0.1284, 0.0893, 0.5], ["O", "8i", 0.1294, 0.8002, 0.2438]], "relaxed_in": "r²SCAN", "starting_structure": "a calculated one from the Materials Project"}, "values": {"refractive_index_at_long_wavelengths": 2.0, "electronic_permittivity": 3.99, "refractive_index_at_589_nm": 2.04, "refractive_index_at_589_nm_by_polarisation": {"along a": 2.06, "along b": 2.06, "along c": 2.02}, "birefringence_at_long_wavelengths": 0.045, "birefringence_at_589_nm": 0.045, "abbe_number": 29, "onset_of_direct_absorption_at_1_per_μm_eV": 4.5, "onset_above_band_gap_eV": 0.45, "onset_of_direct_absorption_at_10_per_μm_eV": 4.97, "direct_absorption_at_589_nm_per_μm": 0, "efficiency_of_an_ideal_solar_cell_0.5_μm_thick_by_direct_absorption_percent": 0.0}, "ground_state": {"method": "r²SCAN", "program": "dft", "energy_above_hull_meV_per_atom": 0, "magnetic_order": "none"}, "notes_on_the_results": {"notes": ["Every transition is moved up by 0.81 eV, which makes the least direct gap 4.05 eV, as in HSE06. That is also its band gap.", "The transition across r²SCAN's least direct gap, at the zone-boundary point k = (0, 0, 0.5), is forbidden or nearly so: its Kane energy 2|p|²/m is under 0.01 eV. The first transition at that point whose mean Kane energy is 1 eV or more lies 0.48 eV higher.", "Direct absorption that is under 1 per μm, but can still matter in a thick piece, begins at the least direct gap of 4.05 eV.", "Some polarisation reaches 1 per μm at 4.34 eV, and at 4.58 eV all of them do, a spread of 0.24 eV. By axis, it is first reached at 4.34 eV along a, 4.58 eV along b and 4.51 eV along c.", "Up to 11 eV, the mean ε₂, smoothed, has a peak of 5.3 at 7.2 eV.", "Spin–orbit coupling, which is left out, narrows the least direct gap by 0.14 eV, and may move the onsets by as much.", "The onsets share the error of HSE06's gap. In our tests on crystals other than halides to which it gave 4 to 6 eV, HSE06 missed 14 measured band gaps by 0.4 eV on average, nearly always too narrow, and 28 edges of absorption by as much, either way.", "The remaining notes are on the crystal's structure and ground state.", "Learned potentials relaxed some other structures of this formula and put them higher, and DFT didn't calculate them, so one may still be lower.", "Without spin–orbit coupling, a wide gap in r²SCAN of an oxide of Bi is typically within about 10% of the measured edge of absorption."]}, "run_times": {"this_property": ["HSE06 single point with band energies (30 atoms, 16 k-points, bands at 1 k-point): 1.9 min on 16 vCPUs (AMD EPYC).", "r²SCAN single point with independent-particle optics, 2 runs (30 atoms, 48 k-points): 23 s (1 k-point for the optics, 46 empty bands) and 9.2 min (83 empty bands) on 4 vCPUs (AMD EPYC).", "Together these used 68 vCPU-minutes."]}}